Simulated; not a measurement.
{"material": "amorphous In₄₂Zn₃₅Ga₂₃ oxide", "family": "amorphous oxide semiconductors", "design": {"base": "In", "second": "Zn", "second_percent": 35, "third": "Ga", "third_percent": 23, "fourth": null, "fourth_percent": 0}, "nominal_atomic_percent": {"Ga": 9.89, "In": 18.06, "O": 56.99, "Zn": 15.05}, "method": "One cell of this glass, which learned potentials quenched from the melt and DFT then relaxed. One cell's values scatter about the glass's. Springs kept the hot anions from pairing. So fast a quench leaves more disorder than a real glass has, and the composition may really crystallise or unmix. VASP then calculated the cells in r²SCAN+rVV10 at one k-point, without spin. A cell counts as relaxed if no force is over 0.15 eV/Å. A learned potential proposes how the ions follow a strain or a field, and directions in which it slides are pinned. That can leave one cell's modulus a fifth too high. The moduli are Voigt's averages, an upper bound. Neighbours are counted within 1.32 times the cation's usual distance to its three nearest anions, and their means are over the cations. The mean bond length averages each kind of bond's median. The formation energy is from the elements' crystals and molecules, whose runs had their own cutoff and k-meshes, with no correction. The electrons' responses are plain r²SCAN's. ε∞ is from our DFT code, by perturbation theory on a 3×3×3 mesh, with the cells as VASP had relaxed them. The ions' part of κ is VASP's, with Born charges from a finite field at one k-point. The spectrum is VASP's, of independent electrons on a 3×3×3 mesh, with the empty bands raised by HSE06's shift. Tauc's line is fitted where α is 30,000 to 200,000 per cm, and no gap is given where it ends well below the cells' lowest transitions. The index is at 633 nm, from our DFT code's ε∞, with that spectrum's dispersion.", "check_against_measurements": {"summary": "Against measurements on dense films and bulk glasses of oxides and oxynitrides, this method's mean error, and its root-mean-square error in a change, were: density 1% low and 5% (45 cases); Young's modulus 18% low and 21% (29 cases); index 1% high and 3% (34 cases); dielectric constant κ 3% low and 37% (76 cases); Tauc gap 13% low and 23% (31 cases, and 1 with no value). Over amorphous materials of all sorts, they were 1% high and 2% for 50 bond lengths, and 1% high and 13% for 53 coordination numbers. No formation energy or thermal conductivity was compared. Those cases had ε∞ from VASP's finite field at one k-point, so the index and κ with our DFT code's ε∞ haven't been compared with measurements.", "properties": {"density": {"bar": "met", "least_change_taken_as_resolved": "12%"}, "Young's modulus": {"bar": "missed, with an error in a change of 21% (23% among films), against a bar of 11% and 64% for predicting no change", "least_change_taken_as_resolved": "26%"}, "refractive index": {"bar": "missed, with an error in a change of 4.1% among films, against a bar of 3.5% and 19% for predicting no change", "least_change_taken_as_resolved": "7%"}, "dielectric constant κ": {"bar": "missed, with an error in a change of 37% (45% among films), against a bar of 15% and 90% for predicting no change", "least_change_taken_as_resolved": "57%"}, "mean bond length": {"bar": "missed, with an error in a change of 2.7% among films, against a bar of 2% and 22% for predicting no change", "least_change_taken_as_resolved": "4%"}, "mean coordination number": {"bar": "missed, with an error in a change of 13% (15% among films), against a bar of 10% and 69% for predicting no change", "least_change_taken_as_resolved": "17%"}}}, "atoms_in_the_cell": {"Ga": 10, "In": 18, "O": 57, "Zn": 15}, "density_g_per_cm3": 6.257, "youngs_modulus_gpa": 99.682, "mean_coordination": 4.977, "mean_bond_length_angstrom": 2.058, "formation_energy_ev_per_atom": -1.749, "static_dielectric_constant": 15.299, "refractive_index": 2.147, "bulk_modulus_gpa": 94.345, "shear_modulus_gpa": 37.647, "electronic_dielectric_constant": 4.347, "hse06_gap_between_levels_at_gamma_ev": 2.38, "failures": [], "structure_from_the_learned_potential": {"cubic_cell_side_angstrom": 10.777, "positions_angstrom": {"Ga": [[1.945, 1.828, 0.227], [3.266, 5.665, 2.531], [5.025, 2.758, 4.959], [3.48, 8.291, 3.844], [9.804, 7.473, 4.59], [2.245, 8.072, 0.49], [6.857, 8.841, 4.446], [5.663, 8.676, 7.022], [10.289, 2.388, 9.444], [7.297, 0.965, 4.641]], "In": [[2.286, 3.117, 3.647], [8.628, 4.365, 4.394], [3.791, 3.535, 8.911], [1.504, 8.948, 6.593], [5.269, 5.856, 4.744], [9.614, 2.016, 2.205], [5.935, 3.648, 2.142], [6.292, 4.933, 7.546], [8.23, 10.58, 8.099], [8.073, 8.049, 9.867], [4.363, 0.778, 1.887], [1.084, 5.361, 6.377], [9.929, 8.923, 1.563], [8.845, 5.293, 0.524], [6.881, 2.148, 10.263], [1.55, 2.233, 6.927], [3.391, 7.273, 8.655], [5.31, 7.828, 1.438]], "O": [[1.009, 9.45, 0.712], [1.722, 4.715, 2.344], [1.99, 4.199, 7.963], [3.961, 8.215, 10.59], [3.335, 6.435, 4.278], [8.732, 0.487, 6.145], [10.445, 0.026, 2.937], [2.178, 6.982, 6.998], [2.74, 7.541, 2.17], [3.527, 1.617, 7.858], [3.294, 9.075, 5.506], [4.398, 9.126, 8.22], [2.318, 1.652, 2.136], [5.78, 6.887, 6.519], [7.671, 10.229, 3.553], [8.134, 4.279, 6.477], [0.048, 1.879, 0.503], [1.698, 6.743, 10.022], [8.615, 1.668, 9.06], [3.239, 10.092, 3.092], [1.23, 0.34, 5.974], [1.127, 3.559, 5.283], [10.319, 5.691, 4.784], [5.786, 1.736, 3.485], [3.202, 0.413, 10.693], [1.76, 9.214, 8.651], [1.028, 1.25, 9.088], [3.365, 1.937, 5.087], [8.051, 7.567, 5.115], [5.85, 3.138, 8.653], [6.927, 7.006, 0.438], [5.581, 9.949, 1.153], [2.535, 3.5, 10.553], [8.417, 9.646, 0.467], [4.957, 4.255, 6.074], [4.633, 5.568, 8.979], [7.327, 8.661, 7.978], [6.093, 9.873, 5.733], [10.151, 4.277, 9.9], [7.783, 1.7, 1.347], [10.231, 6.491, 7.455], [10.702, 8.842, 5.292], [4.21, 3.99, 3.441], [5.45, 7.953, 3.555], [9.766, 7.099, 10.755], [7.096, 4.211, 0.346], [6.797, 4.908, 3.624], [8.734, 2.242, 4.171], [6.403, 1.894, 6.005], [10.066, 7.335, 2.778], [7.801, 5.968, 8.664], [5.125, 2.341, 0.726], [9.748, 9.245, 8.848], [9.499, 4.287, 2.315], [10.354, 2.996, 7.566], [6.278, 0.345, 9.064], [4.771, 5.713, 1.471]], "Zn": [[5.793, 5.539, 10.506], [0.38, 10.259, 9.676], [5.478, 1.4, 7.6], [3.121, 0.112, 5.026], [2.874, 0.043, 8.755], [9.386, 4.792, 8.061], [1.287, 4.796, 9.864], [10.284, 10.759, 4.975], [1.503, 10.619, 2.401], [8.289, 7.136, 7.047], [0.089, 7.457, 9.034], [0.157, 5.577, 2.828], [8.742, 2.389, 6.654], [7.316, 10.655, 1.663], [4.939, 9.992, 10.02]]}}, "structure_relaxed_by_dft": {"cubic_cell_side_angstrom": 10.731, "positions_angstrom": {"Ga": [[1.944, 1.795, 0.212], [3.244, 5.61, 2.499], [5.029, 2.742, 4.951], [3.425, 8.22, 3.857], [9.762, 7.422, 4.554], [2.225, 8.04, 0.468], [6.832, 8.765, 4.391], [5.571, 8.705, 6.938], [10.243, 2.395, 9.389], [7.282, 0.891, 4.661]], "In": [[2.277, 3.075, 3.631], [8.616, 4.325, 4.398], [3.777, 3.537, 8.865], [1.488, 8.904, 6.562], [5.219, 5.817, 4.716], [9.583, 2.024, 2.196], [5.957, 3.61, 2.135], [6.255, 4.965, 7.517], [8.17, 10.536, 8.066], [8.043, 8.03, 9.818], [4.353, 0.772, 1.92], [1.102, 5.328, 6.325], [9.86, 8.93, 1.595], [8.811, 5.326, 0.551], [6.848, 2.167, 10.213], [1.537, 2.211, 6.908], [3.391, 7.251, 8.603], [5.276, 7.787, 1.442]], "O": [[0.988, 9.419, 0.708], [1.704, 4.651, 2.298], [1.986, 4.186, 7.924], [3.964, 8.176, 10.533], [3.253, 6.354, 4.276], [8.702, 0.466, 6.125], [10.403, 0.043, 2.912], [2.174, 6.95, 6.957], [2.716, 7.493, 2.154], [3.507, 1.61, 7.837], [3.343, 9.008, 5.543], [4.327, 9.166, 8.174], [2.318, 1.627, 2.126], [5.676, 6.896, 6.486], [7.706, 10.123, 3.504], [8.081, 4.317, 6.464], [0.038, 1.845, 0.486], [1.72, 6.687, 9.976], [8.556, 1.701, 8.968], [3.22, 10.024, 3.119], [1.236, 0.314, 5.965], [1.113, 3.512, 5.249], [10.313, 5.653, 4.752], [5.781, 1.674, 3.495], [3.195, 0.369, 10.648], [1.704, 9.121, 8.637], [1.025, 1.237, 9.022], [3.368, 1.918, 5.084], [8.012, 7.508, 5.108], [5.833, 3.155, 8.612], [6.942, 7.0, 0.494], [5.557, 9.896, 1.197], [2.531, 3.477, 10.51], [8.413, 9.673, 0.405], [4.913, 4.24, 6.073], [4.622, 5.566, 8.946], [7.23, 8.642, 7.936], [6.089, 9.889, 5.64], [10.093, 4.273, 9.881], [7.743, 1.733, 1.345], [10.192, 6.485, 7.4], [0.005, 8.795, 5.154], [4.21, 3.943, 3.426], [5.4, 7.866, 3.563], [9.752, 7.105, 10.688], [7.085, 4.208, 0.343], [6.774, 4.858, 3.64], [8.706, 2.21, 4.157], [6.43, 1.912, 6.018], [9.922, 7.265, 2.722], [7.755, 5.989, 8.658], [5.094, 2.325, 0.73], [9.69, 9.215, 8.742], [9.452, 4.265, 2.316], [10.305, 3.015, 7.517], [6.253, 0.357, 9.048], [4.771, 5.675, 1.467]], "Zn": [[5.8, 5.541, 10.458], [0.338, 10.22, 9.641], [5.441, 1.408, 7.581], [3.151, 0.092, 5.033], [2.869, 10.724, 8.692], [9.347, 4.801, 8.041], [1.275, 4.779, 9.845], [10.247, 10.73, 4.942], [1.508, 10.554, 2.384], [8.266, 7.143, 7.033], [0.123, 7.444, 8.978], [0.171, 5.559, 2.79], [8.618, 2.395, 6.703], [7.293, 10.633, 1.639], [4.929, 9.962, 10.007]]}}, "run_times": ["r²SCAN response to a field in our DFT code, 4 runs (100 atoms): 27 to 28 s each on one H100."]}